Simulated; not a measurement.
{"formula": "CaCoRuB2", "space_group": "I-4m2", "property": "electric field gradients and quadrupole couplings", "method": {"name": "r²SCAN", "program": "dft", "known_error": "In our tests on 74 crystals, 83 quadrupole couplings of various elements lay typically 10% from the measured ones, and within 25% four times in five, though small ones can be far off."}, "notes": ["The gradients are for atoms at rest. Vzz is the tensor's principal value of largest size. A coupling is the size of eQVzz/h, for the isotope's tabulated quadrupole moment Q (Stone, IAEA, INDC(NDS)-0833, 2021).", "The remaining notes are on the crystal's structure and ground state.", "r²SCAN puts the magnetic metals Cr, Fe and Co too low in energy beside many of their compounds, so one that has been made can seem unstable, most of all where that element is among its competing phases."], "caution": "Some of these results are doubtful; see the notes after them.", "values": {"sites": {"Ca": {"Vzz_1e21_V_per_m2": -4.11, "asymmetry": 0.0, "isotope": "43Ca", "quadrupole_coupling_size_MHz": 4.06, "highest_NQR_line_MHz": 0.869}, "Co": {"Vzz_1e21_V_per_m2": 3.47, "asymmetry": 0.0, "isotope": "59Co", "quadrupole_coupling_size_MHz": 35.2, "highest_NQR_line_MHz": 7.55}, "Ru": {"Vzz_1e21_V_per_m2": 13.5, "asymmetry": 0.0, "isotope": "101Ru", "quadrupole_coupling_size_MHz": 150, "highest_NQR_line_MHz": 44.9}, "B": {"Vzz_1e21_V_per_m2": 1.61, "asymmetry": 0.33, "Vzz_axis": "along c", "isotope": "11B", "quadrupole_coupling_size_MHz": 1.58, "highest_NQR_line_MHz": 0.806}}}, "structure": {"cell": {"a": 3.772, "c": 9.863}, "sites": [["Ca", "2a", 0, 0, 0], ["Co", "2c", 0, 0.5, 0.25], ["Ru", "2d", 0, 0.5, 0.75], ["B", "4e", 0, 0, 0.3242]], "relaxed_in": "r²SCAN", "starting_structure": "a calculated one from the Alexandria database"}, "ground_state": {"method": "r²SCAN", "program": "dft", "energy_above_hull_meV_per_atom": 18, "magnetic_order": "none"}, "notes_on_the_results": {"notes": ["By Löwdin's projections, B's p orbital along the axis of Vzz holds 0.75 electrons, and the two across it 0.90 each on average. These counts move charge from anions to cations, so they compare only between sites with like neighbours, and to about 0.03 electron. In our tests an imbalance of under 0.2 electron followed the gradient poorly.", "At Ca, Co and Ru, a coarser mesh of k-points may change the gradient by up to a quarter, or by 0.04 × 10²¹ V/m² where it is small."]}, "run_times": {"this_property": ["r²SCAN single point with electric field gradients, 2 runs (5 atoms): 28 s (3,087 k-points) and 42 s (5,400 k-points) on 4 vCPUs (AMD EPYC).", "r²SCAN single point (5 atoms, 1,568 k-points): 21 s on 4 vCPUs (AMD EPYC).", "Together these used 6.1 vCPU-minutes."]}}